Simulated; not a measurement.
{"property": "core-level binding energies and their shifts (XPS)", "surface": "hydroxylated monoclinic HfO₂(-111), with 2.3 terminal OH and 2.3 bridging OH per nm²", "species": "MoOCl4 (tetrachlorooxomolybdenum), adsorbed whole. Its Mo is bonded to 1 O of the surface; 2 of its Cl are each bonded to 1 Hf of the surface. Within the slab 1 O–H bond opened and 1 O–H bond formed.", "structure_from": "r²SCAN+rVV10 in our DFT code relaxed it, after a search with a learned potential. It's the lowest structure found in which the adsorbate stays whole, and its reactions, which may lead lower, weren't searched for. In that functional it lies at -2.59 eV from the clean slab and the free adsorbate.", "series": ["Core levels after adsorption of compounds of Mo on hydroxylated monoclinic HfO₂(-111), with 2.3 terminal OH and 2.3 bridging OH per nm², changing the ligands", "Core levels after adsorption of MoOCl4 on hydroxylated crystalline oxides, changing the oxide", "Core levels after adsorption of MoOCl4 on the metals, nitrides and oxides that meet in selective deposition, changing the surface", "Core levels after adsorption of MoOCl4 on monoclinic HfO₂(-111), changing how the surface is ended"], "slab": "The slab was cut from the bulk crystal, with 3 trilayers, of which the lowest is held. Water was split on it, at places that were sought with the learned potential PET-MAD and ranked in r²SCAN+rVV10. Its back has the same ending, which is held too. Here its cell has 12 H, 79 O, 36 Hf, Mo and 4 Cl in all, on 1.31 nm², which makes 0.76 of the added species per nm². A terminal OH can lean over to bridge two Hf at almost no change of energy, so an adsorbate can move it. On the like face of ZrO₂ every OH is bridging.", "definition": "A binding energy is the energy that takes one electron out of that atom's core shell, with the other electrons relaxed and the nuclei held, as in the main line of an X-ray photoelectron spectrum (XPS). It counts from the clean face's vacuum level, with the substrate's own lines held where they are on the clean face, as spectra are aligned in practice. A measured spectrum counts from the sample's Fermi level, and so lies several eV lower, so it's the distances between the lines here, the substrate's included, that compare with one. A shift is this line less the other, so that a positive one is a higher binding energy. Its initial-state part is the change in the depth of the shell's Kohn–Sham level without a hole, and its final-state part is the rest, which is negative where the hole is better screened. Satellites, multiplets and vibrations are left out.", "method": "Plane-wave PAW DFT in VASP 6.6.1, in r²SCAN, HSE06 and PBEsol, all on that one structure, with a cutoff of 450 eV, real-space projectors, Gaussian smearing of 0.05 eV, the Γ point, and the Coulomb kernel cut off across the vacuum. The PAW files are H, O, Hf_sv_GW, Mo_sv and Cl_GW. Each energy is the difference of two self-consistent total energies, with and without the hole (ΔSCF). The hole is spherical and has no spin, and the rest of the core is frozen. The runs have no spin. The electron leaves the slab. Our own classical correction turns the thin slab, with a hole in every cell, into a thick solid with one hole. It treats the hole as a charge in a layered dielectric (after Komsa and Pasquarello, Phys. Rev. Lett. 110, 095505, 2013), whose permittivity is the slab's own answer to a field in r²SCAN. With a hole the bands' fillings are held, with few or no empty bands, so VASP's warnings of too few bands and of their order are expected. The energy is minimised until a step gains under 3 meV, or for at most 16 steps (twice, if those still gain over 30), in PBEsol from the ground state's orbitals, and then in each other functional from the last one's. That aims at the state which grows out of the ground state, though where the hole pulls an empty level down, electrons can drift into it. Charges are Bader's, from critic2, and count the hole's own. They're only a rough guide to a shift, since a hole makes its atom's basin swell, and the border between two atoms of one element moves easily. So a species' gain of Bader electrons overstates what the hole draws from the slab, most of all where its atom is bonded to the surface. A bond here is a distance within about 0.4 Å of the sum of two covalent radii.", "scale": "", "known_errors": "Our lab check was on OH, water and small molecules on oxides, half of them on TiO₂. r²SCAN missed 14 measured shifts between two lines of one element in one sample by 0.30 eV on average, or 11% of their mean size (HSE06 by 0.31 eV and PBEsol by 0.29 eV), and by 1.1 at most, and had the right sign in 14 of the 14 of 0.2 eV or more. It missed 4 distances between lines of unlike elements by 0.34 eV on average, or 0.16% (HSE06 by 0.26 eV and PBEsol by 0.53 eV), and by 0.5 at most. That met our own marks. It had no case like this one, with such a species on this sort of substrate, so these values' errors may be larger. A transition metal's own line in a compound is less sure: r²SCAN missed 6 measured shifts of Ti, Cr, Fe and Co between gases by 0.45 eV on average, or 18% (HSE06 by 0.30 eV). The scale of Mo and Hf is set in a metallic crystal, and carries over to other materials less well. On such scales r²SCAN's binding energies of gases were off from measurements by -0.1 to +0.1 eV for Sn, -1.2 to -0.3 eV for Ti, -1.1 to -0.3 eV for Cr, +0.3 to +0.4 eV for Fe and +0.2 to +0.9 eV for Co (at most 0.3%), and no other element was tested. A distance between such a line and another element's has that error too, and shifts between like compounds should be surer. On the molecules by which we chose the PAW files, r²SCAN's shifts differed on average from those of all-electron PySCF, whose whole core relaxes, by 0.17 eV for Mo (3%; 4 molecules; 0.04 eV in the final-state part alone), 0.09 eV for Cl (3%; 7 molecules; 0.03 eV in the final-state part alone), 0.03 eV for O (2%; 8 molecules; 0.05 eV in the final-state part alone) and 0.04 eV for Hf (2%; 3 molecules; 0.25 eV in the final-state part alone). In tests on a few insulators and semiconductors, a line moved by 0.03 eV on average and 0.16 at most with the holes twice as far apart, at the same coverage (21 holes, in PBEsol); by 0.03 eV on average and 0.10 at most with a thicker slab (9 holes, in PBEsol); by 0.01 eV on average and 0.08 at most with a finer k-mesh (15 holes, in PBEsol); by 0.03 eV on average and 0.13 at most with a cutoff of 600 eV and exact projectors (9 holes, in r²SCAN). Between our thin slabs of one compound, the distance of the substrate's own lines from each other varies by up to about 0.4 eV (0.7 in SrTiO₃). No shift of a surface species from a free molecule was checked against measurements, and such a one also has the error of the face's vacuum level. The lines are for this coverage, and include the field of the species in the other cells. In three PBEsol tests outside metals, a quarter of the coverage moved a line by 0.14 to 0.37 eV, or 14 to 27% of the species' change to the vacuum level. A line also depends on its structure: bonds 0.02 Å shorter moved one molecule's Hf 4f by 0.22 eV.", "doubts_on_the_structure": ["It counts as whole, but has 1 Mo–Cl bond stretched by over 18%, and so has gone part of the way to a reaction."], "substrate": {"about": "Its own lines are of a hole on one atom near the clean slab's middle, which is only 5 Å under its outermost atoms, moved by their initial-state shifts to the mean of that element's atoms there.", "binding_energy_eV": {"Hf 4f7/2": {"r²SCAN": 21.33, "HSE06": 21.31, "PBEsol": 20.97}, "O 1s": {"r²SCAN": 535.2, "HSE06": 535.2, "PBEsol": 535.35}}, "standard_deviation_of_those_atoms'_levels_in_r²SCAN_eV": {"Hf": 0.05, "O": 0.21}, "electronic_permittivity_in_the_slab's_middle_in_r²SCAN": 4.5, "change_of_the_vacuum_level_from_the_clean_face's_in_r²SCAN_eV": 0.6}, "lines": [{"line": "Mo 3d5/2", "atom": "Mo1", "which_is": "Mo in MoOCl4, bonded to O and 4 Cl, and to O of the surface", "atoms_like_it_with_itself": 1, "bond_lengths_ang": {"O": [1.67], "Cl": [2.3, 2.34, 2.46, 2.77], "surface O": [1.84]}, "height_over_the_clean_face's_outermost_heavy_atom_ang": 1.2, "doubt": "Its energy was slow to settle, probably as electrons drifted into a level that the hole pulls down. So every functional's value may include some or all of that transfer, and a measured line may be split, or lie higher. The functionals differ by over 1 eV, which is far more than usual.", "binding_energy_eV": {"r²SCAN": 237.76, "HSE06": 238.69, "PBEsol": 237.19}, "shifts": [{"from": "free MoOCl4's Mo bonded to O and 4 Cl", "eV": {"r²SCAN": -2.31, "HSE06": -2.1, "PBEsol": -2.35}, "initial-state_part_in_r²SCAN_eV": -0.67, "final-state_part_in_r²SCAN_eV": -1.64}], "in_r²SCAN": {"bader_charge_without_and_with_the_hole_e": [2.51, 2.12], "species'_gain_of_bader_electrons_with_the_hole": 0.58, "correction_for_the_hole's_images_already_included_eV": 2.61}}, {"line": "Cl 2p3/2", "atom": "Cl2", "which_is": "Cl in MoOCl4, bonded to Mo, and to Hf of the surface", "atoms_like_it_with_itself": 1, "bond_lengths_ang": {"Mo": [2.77], "surface Hf": [2.56]}, "height_over_the_clean_face's_outermost_heavy_atom_ang": 1.0, "binding_energy_eV": {"r²SCAN": 203.4, "HSE06": 203.44, "PBEsol": 203.42}, "shifts": [{"from": "free MoOCl4's Cl bonded to Mo", "eV": {"r²SCAN": -2.4, "HSE06": -2.4, "PBEsol": -2.4}, "initial-state_part_in_r²SCAN_eV": -1.6, "final-state_part_in_r²SCAN_eV": -0.8}], "in_r²SCAN": {"bader_charge_without_and_with_the_hole_e": [-0.68, 0.03], "species'_gain_of_bader_electrons_with_the_hole": 0.19, "correction_for_the_hole's_images_already_included_eV": 2.65}}, {"line": "Cl 2p3/2", "atom": "Cl3", "which_is": "Cl in MoOCl4, bonded to Mo, and to Hf of the surface", "atoms_like_it_with_itself": 1, "bond_lengths_ang": {"Mo": [2.46], "surface Hf": [2.72]}, "height_over_the_clean_face's_outermost_heavy_atom_ang": 0.8, "binding_energy_eV": {"r²SCAN": 203.8, "HSE06": 203.85, "PBEsol": 203.81}, "shifts": [{"from": "free MoOCl4's Cl bonded to Mo", "eV": {"r²SCAN": -1.99, "HSE06": -1.99, "PBEsol": -1.99}, "initial-state_part_in_r²SCAN_eV": -0.97, "final-state_part_in_r²SCAN_eV": -1.02}], "in_r²SCAN": {"bader_charge_without_and_with_the_hole_e": [-0.57, 0.04], "species'_gain_of_bader_electrons_with_the_hole": 0.2, "correction_for_the_hole's_images_already_included_eV": 2.65}}, {"line": "O 1s", "atom": "O4", "which_is": "O in MoOCl4, bonded to Mo", "atoms_like_it_with_itself": 1, "bond_lengths_ang": {"Mo": [1.67]}, "height_over_the_clean_face's_outermost_heavy_atom_ang": 1.1, "doubt": "Its energy was slow to settle, probably as electrons drifted into a level that the hole pulls down. So every functional's value may include some or all of that transfer, and a measured line may be split, or lie higher. ", "binding_energy_eV": {"r²SCAN": 536.74, "HSE06": 536.93, "PBEsol": 536.69}, "shifts": [{"from": "the substrate's own line", "eV": {"r²SCAN": 1.53, "HSE06": 1.74, "PBEsol": 1.34}, "initial-state_part_in_r²SCAN_eV": 2.18, "final-state_part_in_r²SCAN_eV": -0.65}, {"from": "free MoOCl4's O bonded to Mo", "eV": {"r²SCAN": -2.38, "HSE06": -2.29, "PBEsol": -2.43}, "initial-state_part_in_r²SCAN_eV": -0.97, "final-state_part_in_r²SCAN_eV": -1.41}], "in_r²SCAN": {"bader_charge_without_and_with_the_hole_e": [-0.71, -0.51], "species'_gain_of_bader_electrons_with_the_hole": 0.33, "correction_for_the_hole's_images_already_included_eV": 2.68}}, {"line": "Cl 2p3/2", "atom": "Cl5", "which_is": "Cl in MoOCl4, bonded to Mo", "atoms_like_it_with_itself": 2, "bond_lengths_ang": {"Mo": [2.3]}, "height_over_the_clean_face's_outermost_heavy_atom_ang": 3.3, "doubt": "Its energy was slow to settle, probably as electrons drifted into a level that the hole pulls down. So every functional's value may include some or all of that transfer, and a measured line may be split, or lie higher. ", "binding_energy_eV": {"r²SCAN": 203.59, "HSE06": 203.72, "PBEsol": 203.6}, "shifts": [{"from": "free MoOCl4's Cl bonded to Mo", "eV": {"r²SCAN": -2.2, "HSE06": -2.12, "PBEsol": -2.21}, "initial-state_part_in_r²SCAN_eV": -1.04, "final-state_part_in_r²SCAN_eV": -1.16}], "in_r²SCAN": {"bader_charge_without_and_with_the_hole_e": [-0.46, 0.11], "species'_gain_of_bader_electrons_with_the_hole": 0.32, "range_of_the_like_atoms'_initial-state_shifts_from_this_one_eV": [0.0, 0.25], "correction_for_the_hole's_images_already_included_eV": 2.85}}, {"line": "Hf 4f7/2", "atom": "Hf6", "which_is": "surface Hf bonded to 6 O, and to Cl of the species", "atoms_like_it_with_itself": 2, "bond_lengths_ang": {"O": [2.03, 2.1, 2.11, 2.13, 2.16, 2.26], "species Cl": [2.72]}, "height_over_the_clean_face's_outermost_heavy_atom_ang": -1.9, "binding_energy_eV": {"r²SCAN": 21.26, "HSE06": 21.25, "PBEsol": 20.89}, "shifts": [{"from": "the substrate's own line", "eV": {"r²SCAN": -0.07, "HSE06": -0.06, "PBEsol": -0.08}, "initial-state_part_in_r²SCAN_eV": -0.07, "final-state_part_in_r²SCAN_eV": 0.0}], "in_r²SCAN": {"bader_charge_without_and_with_the_hole_e": [2.64, 2.77], "range_of_the_like_atoms'_initial-state_shifts_from_this_one_eV": [0.0, 0.26], "correction_for_the_hole's_images_already_included_eV": 2.4}}, {"line": "O 1s", "atom": "O7", "which_is": "surface O bonded to 2 Hf, and to Mo of the species", "atoms_like_it_with_itself": 1, "bond_lengths_ang": {"Hf": [2.2, 2.33], "species Mo": [1.84]}, "height_over_the_clean_face's_outermost_heavy_atom_ang": -0.5, "binding_energy_eV": {"r²SCAN": 536.21, "HSE06": 536.27, "PBEsol": 536.26}, "shifts": [{"from": "the substrate's own line", "eV": {"r²SCAN": 1.0, "HSE06": 1.07, "PBEsol": 0.92}, "initial-state_part_in_r²SCAN_eV": 1.45, "final-state_part_in_r²SCAN_eV": -0.45}], "in_r²SCAN": {"bader_charge_without_and_with_the_hole_e": [-1.08, -0.74], "correction_for_the_hole's_images_already_included_eV": 2.64}}, {"line": "O 1s", "atom": "O8", "which_is": "surface O bonded to 2 H and Hf", "atoms_like_it_with_itself": 1, "bond_lengths_ang": {"H": [0.97, 0.97], "Hf": [2.27]}, "height_over_the_clean_face's_outermost_heavy_atom_ang": 0.2, "binding_energy_eV": {"r²SCAN": 539.35, "HSE06": 539.39, "PBEsol": 539.19}, "shifts": [{"from": "the substrate's own line", "eV": {"r²SCAN": 4.14, "HSE06": 4.19, "PBEsol": 3.84}, "initial-state_part_in_r²SCAN_eV": 2.21, "final-state_part_in_r²SCAN_eV": 1.93}], "in_r²SCAN": {"bader_charge_without_and_with_the_hole_e": [-1.34, -0.89], "correction_for_the_hole's_images_already_included_eV": 2.58}}], "agreement_of_the_functionals": {"shifts_whose_sign_they_agree_on": 8, "shifts_whose_sign_they_disagree_on": 0, "other_shifts_within_0.1_eV_of_zero_in_one_or_more": 1, "their_mean_span": "0.16 eV, or 8% of the shifts' mean size"}, "clean_face's_top_atoms'_binding_energies_in_r²SCAN_eV": ["O bonded to H and Hf, 0.0 Å deep: 535.96", "Hf bonded to 7 O, 1.9 Å deep: 21.28", "Hf bonded to 7 O, 2.2 Å deep: 21.59", "O bonded to H and 2 Hf, 0.6 Å deep: 536.22", "O bonded to 3 Hf, 1.3 Å deep: 534.75", "O bonded to 3 Hf, 1.2 Å deep: 535.15", "Hf bonded to 6 O, 1.9 Å deep: 21.52", "O bonded to 4 Hf, 2.8 Å deep: 535.51", "O bonded to 3 Hf, 2.0 Å deep: 534.75", "O bonded to 3 Hf, 1.7 Å deep: 535.11", "O bonded to 3 Hf, 3.2 Å deep: 535.19"], "structure": {"about": "In Å, with z along the outward normal. The atoms with lines are numbered, and the rest of the species and the slab's nearest atoms follow.", "cell_ang": [[11.87, 0.0, 0.0], [-4.945, 11.033, 0.0], [0.0, 0.0, 25.0]], "atoms": ["Mo1 0.00 0.00 0.00", "Cl2 -2.12 1.77 -0.22", "Cl3 -1.73 -1.71 -0.40", "O4 1.19 -1.16 -0.10", "Cl5 -0.77 -0.16 2.16", "Hf6 -2.20 -2.12 -3.05", "O7 -0.01 0.67 -1.71", "O8 1.58 4.23 -0.96", "Cl 1.36 1.74 0.77", "H 0.80 3.90 -0.48", "H 2.34 3.75 -0.60", "O -2.15 -2.37 -5.06", "O -2.60 -0.09 -2.74", "O -0.16 -1.59 -3.10", "O -3.43 -3.72 -2.35", "O -1.08 -3.96 -3.18", "Hf 1.09 -0.02 -3.48", "O -4.28 -1.70 -3.83", "Hf 1.60 3.97 -3.21", "Hf -1.74 1.85 -2.75", "O 3.57 3.57 -2.48", "O -0.61 1.01 -4.28", "H -4.13 -0.33 -0.63", "O -0.33 3.40 -2.82", "O -6.44 -5.23 -3.03", "H 1.37 -3.98 -0.61", "O 2.85 0.00 -2.36", "O -2.77 3.75 -2.41", "O 0.63 -4.01 -1.22", "O 2.01 2.00 -3.82", "Hf 0.91 -3.42 -3.13", "Hf -3.91 -1.55 -5.91", "Hf -5.20 -3.64 -3.42"]}, "run_times": ["the ground state of a slab in VASP, in PBEsol and then r²SCAN and then HSE06, with its answer to a field (132 atoms): 4,474 s on 16 vCPUs (AMD EPYC).", "a core hole of a slab in VASP, in PBEsol and then r²SCAN and then HSE06, 8 runs (132 atoms): 1,897 to 3,480 s each on 16 vCPUs (AMD EPYC, Intel Xeon)."]}